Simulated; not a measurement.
{"formula": "RuAg2Zn5", "space_group": "I4/mmm", "property": "orbital make-up of the electronic states", "method": {"name": "r²SCAN, with Löwdin's projections of the states", "program": "our DFT code", "known_error": "In our tests on 61 crystals, our DFT code and VASP agreed within 0.05 eV on a centre and 1 point on a share nine times in ten, but another choice of orbitals often changes a share by 10 to 60% of itself, and typically moves a centre by 0.1 eV, or by 0.3 for an early metal's d and 0.7 for a metal's p."}, "notes": ["Our DFT code projects the states on free atoms' orbitals, made orthogonal by Löwdin's method, and our own script averages over energy, so counts and shares are approximate.", "A shell's centre is the mean energy of the middle 80% of its filled states, over all its element's atoms, and its marks are the means around their 10% and 90% points. Its count includes its share of the bonds, so a formally empty shell has one too.", "In our tests against measurement (in arXiv:1505.05245 and arXiv:2007.11150), r²SCAN put the d states of Zn and Cd 1.6 to 3.2 eV too high.", "Energies are from the Fermi level, and states are counted down to −12 eV, or −17 for Zn 3d. A shell may have gaps between its marks, so its centre is a mean and needn't be a level. Weight in a distant band can pull a mark far out, and the centre too.", "Densities of states are of both spins, and are converged to about 5%, except beside narrow peaks and in dips. Those at the Fermi level are averaged over about 0.1 eV, so beside a steep edge they take in its tail."], "caution": "Some of these results are doubtful; see the notes after them.", "values": {"filled_shells": {"Ru 4d": {"electrons_per_atom": 8.1, "centre_eV": -2.13, "lower_mark_eV": -5.0, "upper_mark_eV": -0.6}, "Ag 4d": {"electrons_per_atom": 9.9, "centre_eV": -5.45, "lower_mark_eV": -7.0, "upper_mark_eV": -4.2}, "Zn 3d": {"electrons_per_atom": 10.0, "centre_eV": -7.76, "lower_mark_eV": -8.3, "upper_mark_eV": -7.1}}, "states_at_the_fermi_level_per_eV_per_atom": 0.33, "mean_states_per_eV_per_atom_in_ranges_from_the_fermi_level": {"−1.5 to 0 eV": 0.38, "−0.3 to 0 eV": 0.32, "0 to 0.3 eV": 0.32, "0 to 1.5 eV": 0.3}, "shares_at_the_fermi_level_percent": {"Ru 4d": 37, "Ag 4d": 3, "Zn 3d": 2, "the rest": 58}, "states_at_the_fermi_level_per_eV_per_atom_of_its_element": {"Ru 4d": 1.0, "Ag 4d": 0.042, "Zn 3d": 0.008}}, "structure": {"cell": {"a": 3.907, "c": 15.199}, "sites": [["Ru", "2a", 0, 0, 0], ["Ag", "4e", 0, 0, 0.2407], ["Zn", "2b", 0, 0, 0.5], ["Zn", "8g", 0, 0.5, 0.1172]], "relaxed_in": "r²SCAN", "starting_structure": "a calculated one from the Alexandria database"}, "ground_state": {"method": "r²SCAN", "program": "our DFT code", "energy_above_hull_meV_per_atom": 32, "magnetic_order": "none"}, "notes_on_the_results": {"notes": ["Within 1.5 eV of the Fermi level the density of states, per eV and atom and averaged over about 0.1 eV, is highest (0.66) at −1.40 eV. It stays above half of that from −2.43 to −1.12 eV, which reaches beyond those 1.5 eV. Within 1.5 eV of the Fermi level it is lowest (0.21) at −0.85 eV.", "The rest of the states lies in shells that aren't named, such as most elements' outer s, or in no orbital, as between the atoms. At the Fermi level it is so large that the named shells are a poor description. Most metals' empty p shells aren't projected on, so their neighbours' counts and shares take in part of that weight."]}, "run_times": {"this_property": ["Our DFT code, r²SCAN single point with density of states (8 atoms, 9×9×9 k-mesh, 17×17×17 k-mesh for the density of states): 20 s on 16 vCPUs (AMD EPYC)."]}}